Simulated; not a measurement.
{"fragment": "SiH3SiH2SiH2", "formula": "Si3H7", "covered_by": "F*, 12 in the cell, or 12.3 a nm²", "face": "CsCl-type RuSi(110)", "about": "Part of a network of reactions for the thermal atomic layer deposition of RuSi on itself. The slab was cut from the crystal at rev-vdW-DF2's lattice (a = 2.931 Å), and is 6.3 Å thick, with its lowest 50% of atoms held and Ru and Si outermost. In rev-vdW-DF2 it had the lowest surface energy of 8 endings of 5 low-index faces that aren't polar, each in its smallest cell, at chemical potentials midway between those of the film's equilibria with its two neighbouring solids. In rev-vdW-DF2's tests of this slab with Cl, CO and an adatom, a finer k-mesh than the energies' moved an energy of adsorption by up to 0.03 eV (1.5%), a wider cell (where the site was the same) by 0.02 eV (1.1%), and more held layers by 0.04 eV (2.2%), where the percentages are of those energies' mean size. The film is taken to be this form of the crystal, though it may grow in another, or be amorphous.", "method": "Plane-wave PAW DFT in our DFT code. rev-vdW-DF2 made the structures and vibrations, from starts that learned potentials proposed, and r²SCAN+rVV10, optB88-vdW and RPBE are single points on those structures. optB88-vdW is close kin to rev-vdW-DF2, so their agreement shows little. RPBE has no dispersion, so it binds large fragments too weakly, to the slab and to each other. A star marks what is adsorbed. Energies are electronic, with no zero-point energy unless they say so. PET-MAD ran with D3 dispersion. The slab is Ru32Si32, with its lowest 32 atoms held, in a cell of 0.97 nm² by 25 Å, with a dipole correction. Its k-mesh is 2×2 shifted for structures and 3×3 for energies, which are extrapolated from a Gaussian smearing of 0.2 eV. Each energy had a search for lower electronic states. rev-vdW-DF2's also tested for a magnet, and the other methods have spin only where it found one. In a bond or a structure the slab's atoms are marked (s) and the layer's (l), and z is from the slab's highest atom under the layer alone. Atoms count as bonded within 1.22 times the sum of their covalent radii plus 0.1 Å, and hollows of different stacking aren't told apart. Wavenumbers are with the slab held still, so by the reduced mass the stretch of a bond to one of its atoms is too low, by up to about half where that atom is much the lighter. The layer is held still too, so the stretch of a heavy atom's bond to one of its light atoms can be several times too low. The layer's copies are spectators, and whatever the equation names is added to them. Every structure has that same count, which stay whole on the slab but are arranged anew, and its energy is taken against the layer alone, as its own search arranged it, which needn't be the lowest way. What is added can squeeze the spectators into the rest of a small cell, which can cost more than on a wide face at this coverage. Only a metal atom that is added, bare or in a complex, may bond to spectators, and not if one of its ligands is their like. Any other bond to one counts as another species, and so as another step. Whether such a layer would form, or last at a process's temperature, isn't tested here.", "the_layer_alone_in_rev-vdW-DF2": {"copies_by_their_bonds": {"F to 1 Si": 10, "F to 1 Ru and 1 Si": 2}, "it_rebuilds_the_face": "It moves atoms of the slab by up to about 1.7 Å."}, "known_errors": ["Against 9 binding energies of H, O and small molecules on Ru, Rh and Ir, derived from measurements, the mean absolute error was 0.33 eV (29% of the mean size) in rev-vdW-DF2, 0.49 (43%) in r²SCAN+rVV10, 0.33 (29%) in optB88-vdW and 0.29 (25%) in RPBE. In rev-vdW-DF2, all of them were too strong. RPBE's error is mostly that of NH₃ and two alkanes, which it binds too weakly or not at all. In rev-vdW-DF2, 7 differences between them of over 0.2 eV (0.61 on average) were 25% off, and 100% had the right sign. So rev-vdW-DF2 missed our pass mark (0.2 eV and 25%, with differences under 50% off and 85% right in sign). Trends between faces are barely tested. No measured case had a halogen, a precursor or a large ligand, or was on Mo or a compound.", "That check is of clean faces. Among spectators only two values were checked, water's binding among O on Ru and CO's barrier to burning among O on Rh (with 0.44 of a layer, against the measured 0.5), and the mean absolute error was 0.18 eV (20% of the mean size) in rev-vdW-DF2, 0.33 (37%) in r²SCAN+rVV10, 0.18 (21%) in optB88-vdW and 0.27 (30%) in RPBE. These are too few for a pass.", "A lower arrangement may exist. A fragment that is no step's reactant has seldom had such a start.", "Of 161 random states and tops on covered faces, a search twice as long from another seed found one lower by over 0.1 eV for 29 (18%), by 1.12 eV at most, and only a higher one for 25. It found one for 1 of the 2 that had none.", "In 14 random cases with no spin in the narrower cells, VASP's r²SCAN+rVV10 gave the saddles' heights over their two ends within 0.008 eV of this program's on average (1.0% of their mean size), and 0.04 eV at worst."], "search": "The learned potential PET-MAD relaxed 128 starts, and then 64 changes to the lowest. Some were set aside, as a spectator rose out of contact with the slab (34 starts); one of the slab's atoms left its site (25 starts); it bonded to a spectator (23 starts); it broke up (8 starts). Another learned potential relaxed the lowest again. DFT relaxed 5 of the proposed structures.", "reaction": "3 SiH4(g) → SiH3SiH2SiH2* + 2.5 H2(g)", "its_energy_eV": {"covered": {"r²SCAN+rVV10": -1.74, "optB88-vdW": -0.77, "RPBE": 1.25, "signs": "differ, but only by RPBE's"}, "clean": {"rev-vdW-DF2": -3.32, "r²SCAN+rVV10": -3.55, "optB88-vdW": -2.93, "RPBE": -1.91}}, "rise_from_the_clean_face_eV": {"rev-vdW-DF2": 2.15, "r²SCAN+rVV10": 1.81, "optB88-vdW": 2.17, "RPBE": 3.16, "range": "1.35 eV, 58% of their mean size (0.36 eV without RPBE)", "signs": "agree"}, "in_rev-vdW-DF2": {"bonded": "Si to 2 Ru and 1 Si (×2); Si to 2 Ru and 2 Si; H to 1 Ru and 1 Si", "bonded_on_the_clean_face": "Si to 2 Ru (×3); H to 1 Ru", "bonds_to_the_slab_Å": {"Si1–Ru(s)": [2.45, 2.49], "Si1–Si(s)": [2.77], "Si4–Ru(s)": [2.37, 2.46], "Si4–Si(s)": [2.7, 2.72], "Si7–Ru(s)": [2.37, 2.6], "Si7–Si(s)": [2.88], "H9–Ru(s)": [1.66], "H9–Si(s)": [1.85]}, "own_bonds_Å": {"Si1–H2": 1.49, "Si1–H3": 1.49, "Si1–Si4": 2.9, "Si4–H5": 1.5, "Si4–H6": 1.5, "Si4–Si7": 2.77, "Si7–H8": 1.49, "Si7–H9": 1.88, "Si7–H10": 1.49}, "bader_charge_e": 0.93, "bader_charges_e": {"Si1": 1.63, "Si4": 1.51, "Si7": 1.78}, "work_function_eV": {"the_layer_alone": 6.7, "with_it": 5.99}, "wavenumbers_cm-1": "168 204 207 238 253 290 311 318 338 528 548 559 571 583 591 609 682 694 719 979 990 1019 1031 1815 2090 2122 2173 2188 2195 2198", "to_the_nearest_spectators_Å": ["H9–F(l) 2.37", "Si7–F(l) 2.93", "Si1–F(l) 2.99"], "structure_Å": "Si1 0.00 0.00 0.72; H2 1.05 -0.74 1.47; H3 -0.82 0.68 1.75; Si4 -1.73 -2.33 0.78; H5 -2.79 -2.05 1.81; H6 -0.65 -2.75 1.72; Si7 -3.44 -4.51 0.89; H8 -2.70 -5.26 1.95; H9 -4.94 -5.51 0.35; H10 -4.55 -3.83 1.61; Si(s) 1.28 -1.08 -1.49; Ru(s) -1.31 -0.97 -1.12; Ru(s) 0.58 1.19 -1.39; Si(s) -0.34 -4.52 0.03; Si(s) -3.35 -0.27 0.04; Ru(s) -2.38 -3.79 -1.10; Si(s) -4.87 -3.73 -1.48; Ru(s) -4.21 -6.12 -1.01; Si(s) -6.35 -6.69 0.17; F(l) -7.27 -5.33 -0.04; F(l) -5.87 -3.31 -0.22; F(l) 2.31 -1.62 -0.28"}, "doubts": ["Some of these results are doubtful; see the notes after them."], "notes_on_the_results": {"doubts": ["SiH3SiH2SiH2*, with the layer, moves an atom of the slab by about 2.2 Å, so it doesn't simply lie on the face as that was cut.", "In rev-vdW-DF2 2 of 5 starts of SiH3SiH2SiH2* didn't stay as they were. The lowest of those moved an atom of the surface by 2.3 Å, 0.61 eV below the given state, which may be short-lived."]}, "run_times": ["a search for a fragment's layers with the learned potential PET-MAD (84 atoms): 1,757 s on 16 vCPUs (AMD EPYC).", "anneals by molecular dynamics, and relaxations with a learned potential, and not DFT (76 atoms): 115 s on one shared H100.", "relaxations with a learned potential, and not DFT, 2 runs (76 to 86 atoms): 1 to 3 s each on one shared H100.", "rev-vdW-DF2 relaxation of a slab in our DFT code, 10 runs (76 to 86 atoms): 55 to 138 s each on 16 vCPUs (AMD EPYC, Intel Xeon).", "rev-vdW-DF2 single point on a slab in our DFT code, with a search for lower electronic states, 6 runs (76 to 86 atoms): 35 to 651 s each on 16 vCPUs (AMD EPYC, Intel Xeon).", "a search for a fragment's poses with the learned potential PET-MAD (74 atoms): 651 s on 16 vCPUs (AMD EPYC).", "a search for a fragment's poses among spectators with the learned potential PET-MAD (86 atoms): 1,167 s on 16 vCPUs (Intel Xeon).", "r²SCAN+rVV10 single point on a slab in our DFT code, with a search for lower electronic states, 3 runs (76 to 86 atoms): 136 to 186 s each on 16 vCPUs (AMD EPYC, Intel Xeon).", "optB88-vdW single point on a slab in our DFT code, with a search for lower electronic states, 3 runs (76 to 86 atoms): 33 to 83 s each on 16 vCPUs (AMD EPYC, Intel Xeon).", "RPBE single point on a slab in our DFT code, with a search for lower electronic states, 3 runs (76 to 86 atoms): 21 to 39 s each on 16 vCPUs (AMD EPYC, Intel Xeon).", "rev-vdW-DF2 force constants of an adsorbate by finite differences in our DFT code, 2 runs (86 atoms): 273 to 953 s each on 16 vCPUs (AMD EPYC, Intel Xeon)."]}